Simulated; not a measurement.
{"formula": "YbS", "space_group": "Fm-3m", "property": "the elastic constants, and the bulk, shear and Young's moduli", "method": {"name": "small strains, starting from the crystal as relaxed in revPBE", "program": "our DFT code", "run_in": "revPBE", "as_run": ["Our DFT code strained the relaxed crystal, in revPBE."], "in_general": "The cell is strained slightly along each independent direction, its atoms are relaxed, and the elastic constants are read from the stresses, in the ground state's own method and magnetic order. The moduli are Hill's means for a dense polycrystal at 0 K. They say how a perfect crystal gives at first, and nothing of when it yields or breaks. Our DFT code, VASP or ABINIT gives the forces and stresses, and our own scripts fit the constants to them. Outside our DFT code they also relax the atoms, and they correct VASP's stress for its cutoff."}, "notes": ["Our DFT code strained the relaxed crystal, in revPBE."], "values": {"bulk_modulus_in_GPa": 55, "shear_modulus_in_GPa": 46, "Young's_modulus_in_GPa": 108}, "structure": {"cell": {"a": 5.648}, "sites": [["Yb", "4a", 0, 0, 0], ["S", "4b", 0.5, 0.5, 0.5]], "relaxed_in": "revPBE", "starting_structure": "a measured one from the Crystallography Open Database"}, "notes_on_the_results": {"notes": ["Elastic constants in GPa (atoms relaxed under strains of about 2%): C₁₁ = 141, C₁₂ = 11.4, C₄₄ = 36.7.", "A polycrystal, by Hill's mean: bulk modulus 54.7 GPa, shear modulus 46.2 GPa, Young's modulus 108 GPa, Poisson's ratio 0.17."]}, "run_times": {"this_calculation": ["Our DFT code, revPBE relaxation in a fixed cell for the elastic constants, 2 runs (2 atoms, 21×21×21 k-mesh, 1 step): 5 to 6 s each on 16 vCPUs (Intel Xeon)."]}}